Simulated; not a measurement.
{"formula": "Cu2Si2As3P", "space_group": "C2", "property": "Bader charges", "method": {"name": "r²SCAN, with Bader's analysis of the density", "program": "our DFT code", "known_error": "In our tests on over 100 crystals, our DFT code's and VASP's mean charges of an element differed by 0.01 e in the median, and by about 0.3 e at most, in perchlorates, where our DFT code's match a calculation with all the electrons."}, "notes": ["A Bader charge is not an oxidation state: in a salt it's usually smaller, and in an alloy it also counts how the atoms share the space.", "Our own script averages the atoms' charges, and gives any maximum of the density on a bond between two like atoms of a non-metal or metalloid to those atoms.", "Electrons between the atoms, as in an electride, count as an atom's unless the density has a maximum there."], "structure": {"cell": {"a": 11.76, "b": 5.566, "c": 5.33, "beta": 115.96}, "sites": [["Cu", "4c", 0.1161, 0, 0.8551], ["Si", "4c", 0.1247, 0.518, 0.3803], ["As", "2a", 0, 0.2647, 0], ["As", "4c", 0.2493, 0.2653, 0.7608], ["P", "2b", 0, 0.7556, 0.5]], "relaxed_in": "r²SCAN", "starting_structure": "a calculated one from the Open Quantum Materials Database"}, "values": {"mean_charges_e": {"Cu": 0.26, "Si": 1.34, "As": -0.68, "P": -1.17}, "mean_basin_volumes_Å3": {"Cu": 14.8, "Si": 13.1, "As": 25.4, "P": 24.7}}, "ground_state": {"method": "r²SCAN", "program": "our DFT code", "energy_above_hull_meV_per_atom": 51, "magnetic_order": "none"}, "run_times": {"this_property": ["Our DFT code, r²SCAN single point with Bader charges (8 atoms, 600 k-points): 16 s on 16 vCPUs (AMD EPYC)."]}}